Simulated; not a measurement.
{"formula": "HfCr6P4", "space_group": "P-6m2", "property": "relaxed structure and formation energy", "method": {"name": "r²SCAN", "program": "dft", "known_error": "On magnetic metals in our tests, it missed measured formation enthalpies by 0.08 eV per atom and volumes by 2% on average. Its competing phases and elements may have used any of our builds. Put on one zero, their energies agreed within 0.13 meV per atom in nine of ten, but about one magnetic run in fifty ended in another state."}, "notes": ["A learned potential took the relaxation's first steps, and DFT finished it. No distortion of lower symmetry was looked for, except any that an order of spins or orbitals brings, so the crystal may be unstable against one.", "The values with spin–orbit coupling rest on a further run, with no atom moved and the spins started along c. All the others leave it out.", "The hull is built from a list of measured and predicted phases of these elements, in the same method. Most of those were relaxed by a learned potential and then loosely by DFT, which in a few left the potential's cell as it was.", "In our tests the cohesive energies of 22 transition metals missed by 0.4 eV per atom on average, and a compound carries its elements' errors in proportion.", "The states at the Fermi level are averaged over about 0.1 eV.", "A label such as Cr1 counts that element's sites, in the structure's order.", "Our list of phases has no other structure of this formula, so none was compared.", "r²SCAN puts the magnetic metals Cr, Fe and Co too low in energy beside many of their compounds, so one that has been made can seem unstable, most of all where that element is among its competing phases. In our tests, the formation energies of CoSb, Co₂P, Zr₂Co, HfCo₂, FeGe, FeSi and Cr₃Si lay about 0.1 to 0.2 eV per atom above measured ones, but those of Pt's alloys with Cr or Fe (CrPt₃, FePt, FePt₃ and Fe₃Pt) lay about as far below.", "r²SCAN can give a metal moments that are too large, or that the real one lacks, and can choose the wrong order."], "caution": "Some of these results are doubtful; see the notes after them.", "values": {"formation_energy_eV_per_atom": -0.561, "energy_above_hull_meV_per_atom": 32, "cohesive_energy_eV_per_atom": 4.27, "band_gap_eV": 0.0, "states_at_fermi_level_per_eV_per_atom": 0.43, "unenhanced_sommerfeld_coefficient_mJ_per_K2_per_mol_of_atoms": 1.01, "density_g_per_cm3": 6.98, "volume_Å3_per_atom": 13.28, "magnetic_order": "ferrimagnetic", "kind_of_order_is_decided_in_this_method": false, "net_moment_μB_per_formula_unit": 0.69, "formation_energy_with_spin_orbit_eV_per_atom": -0.561, "band_gap_with_spin_orbit_eV": 0.0, "states_at_fermi_level_with_spin_orbit_per_eV_per_atom": 0.43, "dimensions_of_bonding": 3, "is_polar": false, "nearest_neighbours_Å": {"Cr–P": 2.31, "Hf–P": 2.76}, "neighbours": {"Hf": "6 P at 2.76 Å, 6 Cr at 3.01 Å and 2 Hf at 3.49 Å [HfP₆ trigonal prism]", "Cr1": "5 P at 2.46 Å and 6 Cr (2 at 2.69 and 4 at 2.77 Å)", "Cr2": "4 P (2 at 2.31 and 2 at 2.34 Å), 6 Cr (2 at 2.69 and 4 at 2.77 Å) and 2 Hf at 3.01 Å [CrP₄ tetrahedron, angles 97 to 114°]", "P1": "9 Cr (6 at 2.34 and 3 at 2.46 Å)", "P2": "6 Cr (2 at 2.31 and 4 at 2.46 Å) and 2 Hf at 2.76 Å"}, "lowest_mixture_of_other_formulas": [{"formula": "Cr2P", "space_group": "P-62m", "share_of_atoms": 0.818, "formation_energy_eV_per_atom": -0.406, "structure_is_from": "the Materials Project"}, {"formula": "HfP", "space_group": "P6_3/mmc", "share_of_atoms": 0.182, "formation_energy_eV_per_atom": -1.437, "structure_is_from": "the Materials Project"}], "energy_above_that_mixture_meV_per_atom": 32}, "structure": {"cell": {"a": 6.953, "c": 3.49}, "sites": [["Hf", "1a", 0, 0, 0], ["Cr", "3j", 0.5375, 0.4625, 0], ["Cr", "3k", 0.2042, 0.7958, 0.5], ["P", "1c", "1/3", "2/3", 0], ["P", "3k", 0.8225, 0.1775, 0.5]], "relaxed_in": "r²SCAN", "before_relaxation": {"source": "a calculated one, made by putting other elements into a structure from the Materials Project or the Crystallography Open Database and relaxing it with the learned potential PET-OMat", "space_group": "P-6m2", "cell": {"a": 7.107, "c": 3.138}, "sites": [["Hf", "1a", 0, 0, 0], ["Cr", "3j", 0.5376, 0.4624, 0], ["Cr", "3k", 0.1992, 0.8008, 0.5], ["P", "1c", "1/3", "2/3", 0], ["P", "3k", 0.8211, 0.1789, 0.5]]}}, "notes_on_the_results": {"notes": ["Through its 6 P, Hf shares faces with 2 Hf, edges with 12 Cr, and corners with 12 Cr. Through its 5 P, Cr1 shares edges with 2 Hf and 8 Cr, and corners with 4 Hf and 12 Cr (Cr–P–Cr 120 to 133°). Through its 4 P, Cr2 shares edges with 2 Hf and 6 Cr, and corners with 14 Cr (Cr–P–Cr 97 to 141°).", "The formation energy is relative to hcp Hf, antiferromagnetic bcc Cr and black P (measured enthalpies usually start from red P or else from white P, which lies higher).", "The magnetic order is undecided, since the lowest states are too close to rank with confidence.", "A non-collinear magnetic order, of which none was calculated, is likely to be lower.", "In its magnetic order, a distortion strains the crystal by up to 0.4% and shifts atoms by up to 0.05 Å, which is averaged out in the structure that is given."]}, "run_times": {"relaxation_and_ground_state": ["r²SCAN single point, 3 runs (11 atoms, spin-polarised): from 15 s (128 k-points) to 34 s (735 k-points) on 4 vCPUs (AMD EPYC 9R45), summing to 64 s.", "r²SCAN single point (22 atoms, 512 k-points, spin-polarised): 4.9 min on 16 vCPUs (AMD EPYC).", "r²SCAN relaxation (11 atoms, 324 k-points, spin-polarised, 7 steps): 59 s on 4 vCPUs (AMD EPYC).", "r²SCAN relaxation (22 atoms, 128 k-points, spin-polarised, 7 steps): 2.4 min on 16 vCPUs (AMD EPYC).", "r²SCAN single point, 26 runs (11 atoms, light settings): from 9 s (275 k-points) to 47 s (250 k-points, spin-polarised) on 4 vCPUs (AMD EPYC), summing to 12 min.", "r²SCAN single point, 15 runs (spin-polarised): from 15 s (22 atoms, 5×5×5 k-mesh, light settings) to 55 s (22 atoms, 198 k-points, light settings) on 16 vCPUs, summing to 7.6 min.", "r²SCAN single point, 2 runs (22 atoms, 216 k-points, spin-polarised, light settings): 38 to 70 min each on 4 vCPUs.", "r²SCAN relaxation, 4 runs (spin-polarised): from 24 s (11 atoms, 256 k-points, 5 steps) to 44 s (11 atoms, 297 k-points, 11 steps) on 16 vCPUs, summing to 2.4 min.", "r²SCAN single point with band energies (11 atoms, 1,024 k-points, bands at 265 k-points, spin-polarised): 55 s on 16 vCPUs (AMD EPYC).", "r²SCAN single point with density of states (11 atoms, 150 k-points, 1,200-point k-mesh for the density of states, spin-polarised): 29 s on 16 vCPUs (AMD EPYC).", "r²SCAN+SOC single point with density of states (11 atoms, 150 k-points, 1,200-point k-mesh for the density of states): 71 s on 16 vCPUs (AMD EPYC).", "Together these used 13 vCPU-hours."]}}